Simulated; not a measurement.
{"formula": "CdWSbO6", "space_group": "P4_2nm", "property": "Bader charges", "method": {"name": "r²SCAN+U (U = 3 eV on W), with Bader's analysis of the density", "program": "our DFT code", "known_error": "In our tests on over 100 crystals, our DFT code's and VASP's mean charges of an element differed by 0.01 e in the median, and by about 0.3 e at most, in perchlorates, where our DFT code's match a calculation with all the electrons."}, "notes": ["A Bader charge is not an oxidation state: in a salt it's usually smaller, and in an alloy it also counts how the atoms share the space.", "Our own script averages the atoms' charges, and gives any maximum of the density on a bond between two like atoms of a non-metal or metalloid to those atoms.", "The values leave out spin–orbit coupling.", "The remaining notes are on the crystal's structure and ground state.", "The gap in r²SCAN+U may be too narrow, but a U on Mo or W can also open a gap in a crystal that is really a metal.", "The magnetic orders were compared without spin–orbit coupling, which is strong on W, and can change which is lowest.", "r²SCAN+U can choose the wrong magnetic order, or give one to a crystal that really has none.", "A U can give moments to a compound with one d electron that really has none, as it does the metal SrVO₃, and VO₂, whose ions really pair."], "structure": {"cell": {"a": 4.757, "c": 9.688}, "sites": [["Cd", "2a", 0, 0, 0], ["W", "2a", 0, 0, 0.3355], ["Sb", "2a", 0, 0, 0.666], ["O", "4c", 0.1779, 0.1779, 0.497], ["O", "4c", 0.2102, 0.2102, 0.1809], ["O", "4c", 0.2166, 0.2166, 0.8125]], "relaxed_in": "r²SCAN+U (U = 3 eV on W)", "starting_structure": "a calculated one from the Alexandria database"}, "values": {"mean_charges_e": {"Cd": 1.4, "W": 2.93, "Sb": 3.06, "O": -1.23}, "mean_basin_volumes_Å3": {"Cd": 13.4, "W": 9.9, "Sb": 9.3, "O": 12.8}}, "ground_state": {"method": "r²SCAN+U", "program": "our DFT code", "energy_above_hull_meV_per_atom": 96, "magnetic_order": "antiferromagnetic"}, "run_times": {"this_property": ["Our DFT code, r²SCAN+U single point with Bader charges (18 atoms, 192 k-points, spin-polarised): 67 s on 16 vCPUs (Intel Xeon)."]}}